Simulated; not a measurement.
{"formula": "Ag3Au2Zn", "space_group": "Cmmm", "property": "plasma frequency and Fermi velocity", "method": {"name": "r²SCAN", "program": "The DFT code and BoltzTraP2 26.3.1", "known_error": "In our tests on 28 metals, its plasma frequencies missed the measured ones by 13% in the median and were mostly too high, most of all in the magnets Fe and FeSn, at 1.7 and 2.6 times the measured."}, "notes": ["BoltzTraP2 interpolated the bands from 847 irreducible k-points. The sums over the Fermi surface are at 300 K, without spin–orbit coupling. The plasma frequency is Drude's, unscreened. All electrons are taken to have one mean free path λ, which isn't calculated. Correlations that make electrons heavier are left out."], "values": {"plasma_frequency_eV": 8.11, "rms_fermi_velocity_1e5_m_per_s": 12.7, "resistivity_times_mean_free_path_1e-16_ohm_m2": 9.85, "lowest_plasma_frequency_eV": 7.9, "highest_plasma_frequency_eV": 8.21, "resistivity_times_mean_free_path_along_best_axis_1e-16_ohm_m2": 9.71, "resistivity_times_mean_free_path_along_worst_axis_1e-16_ohm_m2": 10.1}, "structure": {"cell": {"a": 3.959, "b": 12.028, "c": 4.238}, "sites": [["Ag", "2a", 0, 0, 0], ["Ag", "4i", 0, 0.3338, 0], ["Au", "4j", 0, 0.1595, 0.5], ["Zn", "2c", 0.5, 0, 0.5]], "relaxed_in": "r²SCAN", "starting_structure": "a calculated one from the Alexandria database"}, "ground_state": {"method": "r²SCAN", "program": "dft", "energy_above_hull_meV_per_atom": 26, "magnetic_order": "none"}, "notes_on_the_results": {"notes": ["The plasma frequency is 8.21 eV along b, 8.20 along c and 7.90 along a, with a root mean square of 8.11. On their own k-mesh, these sums have 0.26 states per eV and atom at the Fermi level.", "The resistivity times λ is 9.71 × 10⁻¹⁶ Ω m² along c, 9.78 along b and 10.1 along a, with a harmonic mean of 9.85."]}, "run_times": {"this_property": ["r²SCAN single point with band energies (6 atoms, 480 k-points, bands at 136 k-points): 15 s on 4 vCPUs (AMD EPYC).", "r²SCAN single point with band energies, 4 runs (6 atoms, 480 k-points): from 8 s (bands at 342 k-points) to 12 s (bands at 320 k-points) on 16 vCPUs (AMD EPYC), summing to 41 s.", "BoltzTraP2, band interpolation and Boltzmann transport, 3 runs (6 atoms, 4 bands): from 8 s (136 irreducible k-points) to 8 s (847 irreducible k-points) on 4 vCPUs (AMD EPYC), summing to 24 s.", "Together these used 14 vCPU-minutes."]}}